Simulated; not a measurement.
{"formula": "YFeCo2", "space_group": "R-3m", "property": "orbital make-up of the electronic states", "method": {"name": "r²SCAN, with Löwdin's projections of the states", "program": "our DFT code", "known_error": "In our tests on 61 crystals, our DFT code and VASP agreed within 0.05 eV on a centre and 1 point on a share nine times in ten, but another choice of orbitals often changes a share by 10 to 60% of itself, and typically moves a centre by 0.1 eV, or by 0.3 for an early metal's d and 0.7 for a metal's p."}, "notes": ["Our DFT code projects the states on free atoms' orbitals, made orthogonal by Löwdin's method, and our own script averages over energy, so counts and shares are approximate.", "A shell's centre is the mean energy of the middle 80% of its filled states, over all its element's atoms, and its marks are the means around their 10% and 90% points. Its count includes its share of the bonds, so a formally empty shell has one too.", "Energies are from the Fermi level, and states are counted down to −12 eV, or −17 for Y 4d. A shell may have gaps between its marks, so its centre is a mean and needn't be a level. Weight in a distant band can pull a mark far out, and the centre too.", "Densities of states are of both spins, and are converged to about 5%, except beside narrow peaks and in dips. Those at the Fermi level are averaged over about 0.1 eV, so beside a steep edge they take in its tail.", "The rest of the states lies in shells that aren't named, such as most elements' outer s, or in no orbital, as between the atoms. Most metals' empty p shells aren't projected on, so their neighbours' counts and shares take in part of that weight.", "The d shell of Y is wide enough to take in part of the neighbours' states, so its weight in the filled states and at the Fermi level can be too high.", "The remaining notes are on the crystal's structure and ground state.", "r²SCAN puts the magnetic metals Cr, Fe and Co too low in energy beside many of their compounds, so one that has been made can seem unstable, most of all where that element is among its competing phases.", "r²SCAN can give a metal moments that are too large, or that the real one lacks, and can choose the wrong order."], "structure": {"cell": {"a": 5.132, "c": 23.545}, "sites": [["Y", "3a", 0, 0, 0], ["Y", "6c", 0, 0, 0.142], ["Fe", "3b", 0, 0, 0.5], ["Fe", "6c", 0, 0, 0.3331], ["Co", "18h", 0.167, 0.833, 0.2519]], "relaxed_in": "r²SCAN", "starting_structure": "a calculated one from the Open Quantum Materials Database"}, "values": {"filled_shells": {"Y 4d": {"electrons_per_atom": 2.3, "centre_eV": -2.39, "lower_mark_eV": -4.7, "upper_mark_eV": -0.6}, "Fe 3d": {"electrons_per_atom": 6.7, "centre_eV": -2.84, "lower_mark_eV": -4.5, "upper_mark_eV": -1.1}, "Co 3d": {"electrons_per_atom": 7.8, "centre_eV": -2.31, "lower_mark_eV": -4.0, "upper_mark_eV": -0.8}}, "states_at_the_fermi_level_per_eV_per_atom": 0.63, "mean_states_per_eV_per_atom_in_ranges_from_the_fermi_level": {"−1.5 to 0 eV": 1.1, "−0.3 to 0 eV": 0.74, "0 to 0.3 eV": 0.59, "0 to 1.5 eV": 0.94}, "shares_at_the_fermi_level_percent": {"Co 3d": 56, "Y 4d": 15, "Fe 3d": 14, "the rest": 15}, "states_at_the_fermi_level_per_eV_per_atom_of_its_element": {"Y 4d": 0.38, "Fe 3d": 0.35, "Co 3d": 0.71}}, "ground_state": {"method": "r²SCAN", "program": "our DFT code", "energy_above_hull_meV_per_atom": 49, "magnetic_order": "ferromagnetic"}, "notes_on_the_results": {"notes": ["Within 1.5 eV of the Fermi level the density of states, per eV and atom and averaged over about 0.1 eV, is highest (1.85) at −1.40 eV. Within 1.5 eV of the Fermi level it is lowest (0.58) at +0.10 eV."]}, "run_times": {"this_property": ["Our DFT code, r²SCAN single point with density of states (12 atoms, 8×8×8 k-mesh, 15×15×15 k-mesh for the density of states, spin-polarised): 2.4 min on 16 vCPUs (Intel Xeon)."]}}